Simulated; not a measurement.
{"formula": "Ce3PdPt2Sn3", "space_group": "P-62m", "property": "orbital make-up of the electronic states", "method": {"name": "r²SCAN, with Löwdin's projections of the states", "program": "our DFT code", "known_error": "In our tests on 61 crystals, our DFT code and VASP agreed within 0.05 eV on a centre and 1 point on a share nine times in ten, but another choice of orbitals often changes a share by 10 to 60% of itself, and typically moves a centre by 0.1 eV, or by 0.3 for an early metal's d and 0.7 for a metal's p."}, "notes": ["Our DFT code projects the states on free atoms' orbitals, made orthogonal by Löwdin's method, and our own script averages over energy, so counts and shares are approximate.", "A shell's centre is the mean energy of the middle 80% of its filled states, over all its element's atoms, and its marks are the means around their 10% and 90% points. Its count includes its share of the bonds, so a formally empty shell has one too.", "Energies are from the Fermi level, and states are counted down to −12 eV, or −17 for Ce 5d, Sn 5s and Sn 5p. A shell may have gaps between its marks, so its centre is a mean and needn't be a level. Weight in a distant band can pull a mark far out, and the centre too.", "Densities of states are of both spins, and are converged to about 5%, except beside narrow peaks and in dips. Those at the Fermi level are averaged over about 0.1 eV, so beside a steep edge they take in its tail.", "The rest of the states lies in shells that aren't named, such as most elements' outer s, or in no orbital, as between the atoms. Most metals' empty p shells aren't projected on, so their neighbours' counts and shares take in part of that weight.", "The d shell of Ce is wide enough to take in part of the neighbours' states, so its weight in the filled states and at the Fermi level can be too high.", "These states are calculated without spin–orbit coupling, which would split Ce 4f, Pt 5d and Sn 5p.", "The remaining notes are on the crystal's structure and ground state.", "r²SCAN leaves the 4f electron of trivalent Ce at the Fermi level, which can make an insulator a metal. A partly filled 4f shell has several states in r²SCAN, and a calculation can end in one that is up to 0.1 eV per atom above the lowest.", "r²SCAN can give a metal moments that are too large, or that the real one lacks, and can choose the wrong order."], "caution": "The crystal's structure or ground state is in some doubt; see the notes after the results.", "values": {"filled_shells": {"Ce 5d": {"electrons_per_atom": 2.2, "centre_eV": -2.86, "lower_mark_eV": -6.4, "upper_mark_eV": -0.6}, "Ce 4f": {"electrons_per_atom": 1.2, "centre_eV": -0.35, "lower_mark_eV": -2.2, "upper_mark_eV": -0.1}, "Pd 4d": {"electrons_per_atom": 9.2, "centre_eV": -3.79, "lower_mark_eV": -4.9, "upper_mark_eV": -2.6}, "Pt 5d": {"electrons_per_atom": 8.9, "centre_eV": -3.67, "lower_mark_eV": -4.5, "upper_mark_eV": -2.5}, "Sn 5s": {"electrons_per_atom": 1.4, "centre_eV": -7.74, "lower_mark_eV": -9.5, "upper_mark_eV": -2.9}, "Sn 5p": {"electrons_per_atom": 2.7, "centre_eV": -2.93, "lower_mark_eV": -5.5, "upper_mark_eV": -0.8}}, "states_at_the_fermi_level_per_eV_per_atom": 0.45, "mean_states_per_eV_per_atom_in_ranges_from_the_fermi_level": {"−1.5 to 0 eV": 0.69, "−0.3 to 0 eV": 1.22, "0 to 0.3 eV": 0.5, "0 to 1.5 eV": 1.58}, "shares_at_the_fermi_level_percent": {"Ce 4f": 35, "Ce 5d": 25, "Sn 5p": 15, "Pt 5d": 5, "Pd 4d": 5, "Sn 5s": 4, "the rest": 11}, "states_at_the_fermi_level_per_eV_per_atom_of_its_element": {"Ce 5d": 0.34, "Ce 4f": 0.48, "Pd 4d": 0.19, "Pt 5d": 0.098, "Sn 5s": 0.057, "Sn 5p": 0.2}}, "structure": {"cell": {"a": 7.615, "c": 4.17}, "sites": [["Ce", "3f", 0.4161, 0, 0], ["Pd", "1a", 0, 0, 0], ["Pt", "2d", "1/3", "2/3", 0.5], ["Sn", "3g", 0.751, 0, 0.5]], "relaxed_in": "r²SCAN", "starting_structure": "a calculated one from the Open Quantum Materials Database"}, "ground_state": {"method": "r²SCAN", "program": "our DFT code", "energy_above_hull_meV_per_atom": 0, "magnetic_order": "ferromagnetic", "kind_of_order_is_decided_in_this_method": false}, "notes_on_the_results": {"notes": ["Within 1.5 eV of the Fermi level the density of states, per eV and atom and averaged over about 0.1 eV, is highest (4.53) at the upper end of that range. Within 1.5 eV of the Fermi level it is lowest (0.35) at −0.50 eV.", "The remaining notes are on the crystal's structure and ground state.", "The magnetic order is undecided, since the lowest states are too close to rank with confidence."]}, "run_times": {"this_property": ["Our DFT code, r²SCAN single point with density of states (9 atoms, 324 k-points, 1,600-point k-mesh for the density of states, spin-polarised): 64 s on 16 vCPUs (AMD EPYC)."]}}